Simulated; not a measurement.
{"step": "Al(C2H5)(dmap)* → Al(C2H5)* + dmap*", "abbreviations": {"dmap": "1-dimethylamino-2-propoxide, C5H12NO"}, "face": "η₂-CuAl(001)", "about": "Part of a network of reactions for the thermal atomic layer deposition of CuAl on itself. The slab was cut from the crystal at rev-vdW-DF2's lattice (a = 12.064, b = 4.085, c = 6.914 Å), and is 11.3 Å thick, with its lowest 70% of atoms held and Al and Cu outermost. That cell is monoclinic, with β = 124.9°. In rev-vdW-DF2 it had the lowest surface energy of 43 endings of 6 low-index faces that aren't polar, each in its smallest cell, at chemical potentials midway between those of the film's equilibria with its two neighbouring solids. In rev-vdW-DF2's tests of this slab with Cl, CO and an adatom, a finer k-mesh than the energies' moved an energy of adsorption by up to 0.02 eV (1.6%), a wider cell (where the site was the same) by 0.01 eV (1.1%), and more held layers by 0.05 eV (3.6%), where the percentages are of those energies' mean size. The film is taken to be this form of the crystal, though it may grow in another, or be amorphous.", "method": "Plane-wave PAW DFT in our DFT code. rev-vdW-DF2 made the structures and vibrations, from starts that learned potentials proposed, and r²SCAN+rVV10, optB88-vdW and RPBE are single points on those structures. optB88-vdW is close kin to rev-vdW-DF2, so their agreement shows little, and RPBE has no dispersion, so it binds large fragments too weakly. A star marks what is adsorbed. Each fragment is alone in its cell on a clean face, where a film that grows is crowded and rough. Energies are electronic, with no zero-point energy unless they say so. The slab is Al72Cu66, with its lowest 96 atoms held, in a cell of 1.48 nm² by 30 Å, with a dipole correction. Its k-mesh is 2×2 shifted for structures and 3×3 shifted for energies, which are extrapolated from a Gaussian smearing of 0.2 eV. Each energy had a search for lower electronic states. rev-vdW-DF2's also tested for a magnet, and the other methods have spin only where it found one. Wavenumbers are with the slab held still, so by the reduced mass the stretch of a bond to one of its atoms is too low, by up to about half where that atom is much the lighter. Reactants and products are each at their lowest found, and apart, from runs that aren't among those timed here. Atoms count as bonded within 1.22 times the sum of their covalent radii plus 0.1 Å, and hollows of different stacking aren't told apart.", "search": "The learned potential PET-MAD began 32 scans, and refined the lowest. Another learned potential climbed from 32 copies of the lowest tops. DFT tried 2 of the lowest paths, and a lower one may exist. Moves between sites and conformers are taken to be faster than the step. One calculator jumped between all these structures, which is the likely cause of any warning on its trajectory's energy.", "known_errors": ["Against 15 barriers of small molecules on Ru, Rh, Ir and NiAl, derived from measurements (three are those of functionals that match molecular beams, one of them RPBE), the mean absolute error was 0.41 eV (46% of the mean size) in rev-vdW-DF2, 0.50 (55%) in r²SCAN+rVV10, 0.35 (39%) in optB88-vdW and 0.16 (18%) in RPBE. On average rev-vdW-DF2 put the 7 from the gas 0.56 eV (77%) too low, the 5 splittings on the surface 0.29 eV (31%) too low and the 3 recombinations 0.28 eV (22%) too high. In rev-vdW-DF2, 29 differences between them of over 0.2 eV (0.87 on average) were 58% off, and 86% had the right sign. So rev-vdW-DF2 missed our pass mark (0.2 eV and 25%, with differences under 50% off and 85% right in sign). RPBE met it. Trends between faces are barely tested. No measured case had a halogen, a precursor or a large ligand, or was on Mo or a silicide.", "In all 26 whole reactions that were checked against tabulated enthalpies (of metal halides, carbonyls and RuO₄), all four methods put the way from the gaseous precursor to the film too far uphill, by a mean 1.6 to 1.9 eV a molecule (47% to 57% of the mean size). Their spread doesn't show this error, and how it's shared among the steps is unknown.", "A random 162 steps were searched again on PET-MAD alone, about three times as hard and from another seed. In rev-vdW-DF2 its top was over 0.1 eV lower (about 14% of a typical barrier) in 24, and that much higher in 11. Only 10 of the lower ones were converged saddles that lead to the products, and those were at most 0.5 eV lower.", "As a test of the program alone, VASP made r²SCAN+rVV10 single points on the same structures for 1099 steps of smaller fragments without spin. Its barriers differed from our DFT code's by a mean 0.004 eV (0.6% of their mean size), and by at most 0.03."], "outcome": "The top is a saddle that was converged on DFT's forces, with a negative curvature along its mode. DFT relaxations from its two sides gave the structures before and after it. Those could stop at 0.05 eV/Å, so either may be a shelf and no true minimum. It's the highest point of a path of several stages, not all of which DFT followed.", "top_above_the_reactants_eV": {"rev-vdW-DF2": 0.95, "r²SCAN+rVV10": 1.08, "optB88-vdW": 0.96, "RPBE": 0.92, "range": "0.16 eV, 16% of their mean size (0.13 eV without RPBE)"}, "reaction_energy_eV": {"rev-vdW-DF2": 0.33, "r²SCAN+rVV10": 0.58, "optB88-vdW": 0.32, "RPBE": 0.24, "range": "0.34 eV, 93% of their mean size (0.26 eV without RPBE)", "signs": "agree"}, "rates": {"about": "By transition-state theory, at kT/h over the highest in free energy of the top and the two sides, with no tunnelling, diffusion or count of equivalent paths. Where two fragments meet, a constant is per site, and is to be multiplied by both coverages. The adsorbate's atoms vibrate harmonically on a rigid slab, with imaginary modes and those under 50 cm⁻¹ raised to that, which understates the entropy of what is loosely bound.", "°C": [200, 300, 400], "forward": {"rev-vdW-DF2_zero_point_change_to_the_top_eV": -0.03, "rev-vdW-DF2_prefactor_over_the_top_at_300_°C_per_s": "7.4e+12", "log10_rate_constant_per_s": {"rev-vdW-DF2": [3.0, 4.8, 6.0], "r²SCAN+rVV10": [1.7, 3.6, 5.0], "optB88-vdW": [3.0, 4.7, 6.0], "RPBE": [3.4, 5.1, 6.2], "range": [1.7, 1.5, 1.2], "range_without_RPBE": [1.3, 1.2, 1.0]}}, "backward": {"rev-vdW-DF2_zero_point_change_to_the_top_eV": -0.01, "rev-vdW-DF2_prefactor_over_the_top_at_300_°C_per_s": "2.1e+12", "log10_rate_constant_per_s": {"rev-vdW-DF2": [5.8, 7.0, 7.8], "r²SCAN+rVV10": [7.1, 8.1, 8.7], "optB88-vdW": [5.6, 6.8, 7.6], "RPBE": [5.2, 6.5, 7.3], "range": [1.9, 1.6, 1.4], "range_without_RPBE": [1.5, 1.3, 1.1]}}}, "in_rev-vdW-DF2": {"apart": {"Al(C2H5)(dmap)*": "Al to 2 Al; O to 1 Al", "Al(C2H5)*": "Al to 3 Al and 1 Cu", "dmap*": "O to 2 Al; N to 1 Al"}, "along_the_path": {"before": {"eV_against_the_top_on_the_structures_mesh": -0.75, "parting_Al1–O15_Å": 1.89, "bonded": "Al to 3 Al and 2 Cu; O to 1 Al; N to 1 Al"}, "top": {"eV_against_the_top_on_the_structures_mesh": 0.0, "parting_Al1–O15_Å": 3.02, "bonded": "Al to 2 Al and 1 Cu; O to 1 Al; N to 1 Al"}, "after": {"eV_against_the_top_on_the_structures_mesh": -0.35, "parting_Al1–O15_Å": 4.11, "bonded": "Al to 3 Al and 2 Cu; O to 1 Al; N to 1 Al"}}, "at_the_top": {"bonds_to_the_slab_Å": {"Al1–Al(s)": [2.52, 2.56], "Al1–Cu(s)": [2.98], "O15–Al(s)": [1.76], "N19–Al(s)": [2.21]}, "own_bonds_Å": {"Al1–C2": 2.0, "C2–C5": 1.53, "C9–C13": 1.53, "C13–O15": 1.41, "C13–C16": 1.53, "C16–N19": 1.5, "N19–C20": 1.49, "N19–C24": 1.49}, "bader_charge_e": "not given, as its basins were doubtful", "work_function_eV": {"clean": 4.1, "with_it": 3.48}, "d_band_centre_of_the_bonded_atoms_when_clean_eV": -3.89, "largest_move_of_a_slab_atom_Å": 0.46, "wavenumbers_cm-1": "90i 43 45 66 71 84 106 110 133 138 172 204 213 221 229 253 264 269 306 318 336 402 454 487 507 552 568 592 807 870 886 894 918 948 970 985 991 1056 1074 1081 1111 1139 1149 1161 1204 1205 1273 1288 1329 1347 1360 1362 1380 1391 1401 1418 1425 1428 1433 1438 1440 1448 1449 1453 2843 2899 2907 2910 2912 2915 2941 2950 2969 2974 2985 2986 2992 3009 3020 3020 3023", "structure_Å": "Al1 0.00 0.00 1.49; C2 -0.05 -0.48 3.43; H3 -0.70 0.26 3.94; H4 -0.60 -1.44 3.48; C5 1.32 -0.59 4.11; H6 1.23 -0.85 5.17; H7 1.94 -1.36 3.62; H8 1.88 0.36 4.04; C9 0.52 3.42 4.15; H10 0.21 2.41 4.47; H11 1.59 3.39 3.91; H12 0.36 4.12 4.99; C13 -0.26 3.85 2.91; H14 0.03 4.89 2.66; O15 0.06 3.00 1.83; C16 -1.77 3.79 3.19; H17 -1.95 3.97 4.26; H18 -2.11 2.77 2.95; N19 -2.67 4.74 2.45; C20 -4.03 4.51 3.00; H21 -4.74 5.20 2.52; H22 -4.34 3.48 2.78; H23 -4.02 4.68 4.09; C24 -2.30 6.14 2.79; H25 -1.30 6.38 2.40; H26 -2.30 6.27 3.89; H27 -3.03 6.82 2.34; Cu(s) -0.28 -1.07 -1.28; Al(s) -1.80 0.71 -0.13; Al(s) 2.10 -0.36 0.07; Al(s) 0.59 3.50 0.23; Al(s) -2.88 4.50 0.26"}}, "notes": ["Whatever has over nine atoms other than H is in a wider cell than the rest. Each energy is taken against its own cell's clean slab."], "run_times": ["a search for a fragment's poses with the learned potential PET-MAD (165 atoms): 2,671 s on 16 vCPUs (Intel Xeon).", "a search for a step's saddles with the learned potential PET-MAD (165 atoms): 3,762 s on 16 vCPUs (AMD EPYC).", "rev-vdW-DF2 search for a saddle and its ends in our DFT code, with the learned potential PET-MAD choosing the steps, 2 runs (165 atoms): 1,158 to 1,547 s each on 16 vCPUs (AMD EPYC, Intel Xeon).", "rev-vdW-DF2 relaxation of a slab in our DFT code (138 atoms): 83 s on 16 vCPUs (AMD EPYC).", "rev-vdW-DF2 single point on a slab in our DFT code, with a search for lower electronic states, 3 runs (138 to 165 atoms): 58 to 965 s each on 16 vCPUs (AMD EPYC, Intel Xeon).", "r²SCAN+rVV10 single point on a slab in our DFT code, with a search for lower electronic states, 2 runs (138 to 165 atoms): 311 to 390 s each on 16 vCPUs (AMD EPYC).", "optB88-vdW single point on a slab in our DFT code, with a search for lower electronic states, 2 runs (138 to 165 atoms): 148 to 238 s each on 16 vCPUs (Intel Xeon).", "RPBE single point on a slab in our DFT code, with a search for lower electronic states, 2 runs (138 to 165 atoms): 101 to 166 s each on 16 vCPUs (AMD EPYC, Intel Xeon).", "searches for saddles and their ends with a learned potential, and not DFT (165 atoms): 23 s on one shared H100.", "rev-vdW-DF2 force constants of an adsorbate by finite differences in our DFT code, 5 runs (165 atoms): 1,566 to 2,932 s each on 16 vCPUs (AMD EPYC, Intel Xeon)."]}